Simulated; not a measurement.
{"formula": "PuFeAl", "space_group": "C2/m", "property": "orbital make-up of the electronic states", "method": {"name": "r²SCAN, with Löwdin's projections of the states", "program": "our DFT code", "known_error": "In our tests on 61 crystals, our DFT code and VASP agreed within 0.05 eV on a centre and 1 point on a share nine times in ten, but another choice of orbitals often changes a share by 10 to 60% of itself, and typically moves a centre by 0.1 eV, or by 0.3 for an early metal's d and 0.7 for a metal's p."}, "notes": ["Our DFT code projects the states on free atoms' orbitals, made orthogonal by Löwdin's method, and our own script averages over energy, so counts and shares are approximate.", "A shell's centre is the mean energy of the middle 80% of its filled states, over all its element's atoms, and its marks are the means around their 10% and 90% points. Its count includes its share of the bonds, so a formally empty shell has one too.", "Energies are from the Fermi level, and states are counted down to −12 eV, or −17 for Pu 6d and Al 3p. A shell may have gaps between its marks, so its centre is a mean and needn't be a level. Weight in a distant band can pull a mark far out, and the centre too.", "In reality the 5f states of Pu are much changed by spin–orbit coupling and by correlation, which are left out, so their figures are only a rough guide.", "Densities of states are of both spins, and are converged to about 5%, except beside narrow peaks and in dips. Those at the Fermi level are averaged over about 0.1 eV, so beside a steep edge they take in its tail.", "The rest of the states lies in shells that aren't named, such as most elements' outer s, or in no orbital, as between the atoms. Most metals' empty p shells aren't projected on, so their neighbours' counts and shares take in part of that weight.", "The d shell of Pu is wide enough to take in part of the neighbours' states, so its weight in the filled states and at the Fermi level can be too high.", "The remaining notes are on the crystal's structure and ground state.", "r²SCAN puts the magnetic metals Cr, Fe and Co too low in energy beside many of their compounds, so one that has been made can seem unstable, most of all where that element is among its competing phases.", "A partly filled 5f shell has several states in r²SCAN, and a calculation can end in one that is up to 0.1 eV per atom above the lowest, with another gap and another ranking of the magnetic orders. In our tests, r²SCAN's volumes for metals with moments on plutonium ran from 6% too small to 10% too large.", "The ground state's moments on plutonium are the spins alone, without the orbital moments that spin–orbit coupling brings. The real moments on plutonium, and their order, may be quite different, and in many such metals they vanish.", "DFT can miss strong correlation in the 5f bands of plutonium, so the real states at the Fermi level may be quite different.", "r²SCAN can give a metal moments that are too large, or that the real one lacks, and can choose the wrong order."], "structure": {"cell": {"a": 11.047, "b": 4.407, "c": 4.695, "beta": 104.5}, "sites": [["Pu", "4i", 0.1292, 0, 0.3247], ["Fe", "4i", 0.1946, 0, 0.8755], ["Al", "4i", 0.4199, 0, 0.2045]], "relaxed_in": "r²SCAN", "starting_structure": "a calculated one from the Open Quantum Materials Database"}, "values": {"filled_shells": {"Pu 6d": {"electrons_per_atom": 2.8, "centre_eV": -2.6, "lower_mark_eV": -5.7, "upper_mark_eV": -0.6}, "Pu 5f": {"electrons_per_atom": 5.3, "centre_eV": -1.21, "lower_mark_eV": -2.1, "upper_mark_eV": -0.4}, "Fe 3d": {"electrons_per_atom": 6.7, "centre_eV": -2.58, "lower_mark_eV": -3.8, "upper_mark_eV": -1.0}, "Al 3p": {"electrons_per_atom": 2.0, "centre_eV": -2.44, "lower_mark_eV": -5.0, "upper_mark_eV": -0.6}}, "states_at_the_fermi_level_per_eV_per_atom": 0.71, "mean_states_per_eV_per_atom_in_ranges_from_the_fermi_level": {"−1.5 to 0 eV": 1.35, "−0.3 to 0 eV": 0.73, "0 to 0.3 eV": 1.01, "0 to 1.5 eV": 1.05}, "shares_at_the_fermi_level_percent": {"Pu 5f": 51, "Fe 3d": 20, "Pu 6d": 15, "Al 3p": 8, "the rest": 6}, "states_at_the_fermi_level_per_eV_per_atom_of_its_element": {"Pu 6d": 0.32, "Pu 5f": 1.08, "Fe 3d": 0.41, "Al 3p": 0.18}}, "ground_state": {"method": "r²SCAN", "program": "our DFT code", "energy_above_hull_meV_per_atom": 52, "magnetic_order": "ferrimagnetic"}, "notes_on_the_results": {"notes": ["Within 1.5 eV of the Fermi level the density of states, per eV and atom and averaged over about 0.1 eV, is highest (1.97) at the lower end of that range. Within 1.5 eV of the Fermi level it is lowest (0.68) at −0.05 eV."]}, "run_times": {"this_property": ["Our DFT code, r²SCAN single point with density of states (6 atoms, 648 k-points, 3,840-point k-mesh for the density of states, spin-polarised): 2.6 min on 16 vCPUs (Intel Xeon)."]}}